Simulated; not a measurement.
{"formula": "Sr2Fe2O5", "space_group": "Ima2", "property": "lattice thermal conductivity", "of": {"temperature_K": 300}, "method": {"name": "the phonons' Boltzmann equation with three-phonon, four-phonon and isotope scattering but none by spins, and wave-like tunnelling between branches, on forces from r²SCAN+U", "program": "The DFT code, phono3py 4.13 and FourPhonon 1.3, with our own scripts for the force constants", "known_error": "In our test of r²SCAN near 300 K on 7 crystals with such strongly damped phonons, it was typically a factor of 1.4 from the measured value, and mostly too low. None of those was a metal or a magnet, or held hydrogen."}, "notes": ["The crystal is taken as perfectly ordered, and any mixing of its elements on one kind of site, as in a solid solution, would usually lower the conductivity, and greatly if their masses differ widely.", "The conductivity is a mean over directions, for the perfect lattice as it is at 0 K, whether or not that survives to this temperature.", "The force constants were fitted to the forces in 40 randomly displaced supercells, with Born charges found by perturbation theory with PBEsol+U, on the crystal as relaxed in that, with a U of 3.5 eV on Fe.", "The forces are those of the antiferromagnetic state that was calculated, at 0 K. Heat that the spins carry is left out, and so is their scattering of phonons. That scattering would lower the lattice's part, above all where the spins are disordered. In our test at 300 K, MnF₂, MnO and MnTe, and NiO and Fe₂O₃ with a U, came out at 0.7 to 1.4 times their measured conductivities, but Cr₂O₃ at 3.4 times.", "The strongest bonds set the cubic forces' share, which says little of a loosely held atom.", "The carriers' medians are weighted by the heat that each mode carries, and that of the free path needn't be the product of the other two. These medians follow whichever modes still carry the heat, so more scattering can raise them.", "Branches are counted from the lowest at each wavevector.", "The phonons' mesh has 378 wavevectors, and a listed mode's share of the heat is that of all its equivalent wavevectors together. The modes nearest Γ also stand for the longer waves that the mesh misses, so their shares, and those of the lowest frequencies, depend on the mesh. The four-phonon rates are sampled at random, so the lifetime and share of a mode that is scattered mostly that way can be far off.", "Tunnelling between branches is in the conductivity, and is left out of the shares of the heat and of the medians.", "An element's sites are numbered in the order in which the structure lists them.", "The heat capacity and the diffusivity too are the vibrations' alone.", "Wavevectors q are in the reciprocal axes of the conventional cell.", "The remaining notes are on the crystal's structure and ground state.", "In our tests on oxides, the gap in r²SCAN with a U missed measured ones by 0.5 eV on average, and was about as often too wide as too narrow.", "r²SCAN+U can choose the wrong magnetic order, or give one to a crystal that really has none."], "caution": "Some of these results are doubtful; see the notes after them.", "structure": {"cell": {"a": 15.473, "b": 5.708, "c": 5.543}, "sites": [["Sr", "8c", 0.1087, 0.017, 0], ["Fe", "4a", 0, 0, 0.4953], ["Fe", "4b", 0.25, 0.5683, 0.0356], ["O", "4b", 0.25, 0.6408, 0.3698], ["O", "8c", 0.0086, 0.7474, 0.2468], ["O", "8c", 0.1397, 0.0514, 0.4808]], "relaxed_in": "r²SCAN+U (U = 2.5 eV on Fe)", "starting_structure": "a calculated one from the Materials Project"}, "values": {"conductivity_W_per_m_K": 2.2, "conductivity_by_axis_W_per_m_K": {"a": 2.0, "b": 2.1, "c": 2.4}, "isotopically_pure_conductivity_W_per_m_K": 2.2, "conductivity_in_100_nm_grains_W_per_m_K": 1.7, "conductivity_by_axis_within_one_100_nm_grain_W_per_m_K": {"a": 1.6, "b": 1.7, "c": 1.9}, "frequency_below_which_heat_is_carried_in_100_nm_grains_cm-1": {"50%": 63, "90%": 423}, "percent_of_heat_by_the_lowest_three_branches_in_100_nm_grains": 64, "lattice_thermal_diffusivity_mm2_per_s": 0.87, "isochoric_heat_capacity_MJ_per_m3_K": 2.5, "heat_carriers": {"median_free_path_nm": 25, "median_speed_km_per_s": 3.1, "median_lifetime_ps": 8.1, "percent_of_heat_capacity_that_carries_half_the_heat": 0.27}, "frequency_below_which_heat_is_carried_cm-1": {"50%": 51, "90%": 341}, "percent_of_heat_by_frequency_cm-1": {"0 to 50": 47, "50 to 100": 28, "100 to 150": 5, "150 to 200": 2, "200 to 250": 2, "250 to 300": 3, "300 to 350": 3, "350 to 400": 2, "400 to 450": 2, "450 to 500": 2, "over 500": 3}, "percent_of_heat_by_branch": {"1": 22, "2": 27, "3": 25, "4": 1, "5": 1, "6": 1, "7 to 54": 23}, "modes_that_carry_the_most_heat": [{"branch": 1, "at": "q = (1/3, 0, 0)", "equivalent_wavevectors": 2, "frequency_cm-1": 25, "speed_km_per_s": 3.3, "lifetime_ps": 65, "percent_of_heat": 7.2}, {"branch": 3, "at": "q = (0, 0, 1/9)", "equivalent_wavevectors": 2, "frequency_cm-1": 43, "speed_km_per_s": 6.2, "lifetime_ps": 18, "percent_of_heat": 6.2}, {"branch": 1, "at": "q = (0, 0, 1/9)", "equivalent_wavevectors": 2, "frequency_cm-1": 21, "speed_km_per_s": 3.1, "lifetime_ps": 52, "percent_of_heat": 4.5}, {"branch": 3, "at": "q = (0, 1/7, 1/9)", "equivalent_wavevectors": 4, "frequency_cm-1": 63, "speed_km_per_s": 5.5, "lifetime_ps": 8.1, "percent_of_heat": 4.5}, {"branch": 3, "at": "q = (0, 1/7, 0)", "equivalent_wavevectors": 2, "frequency_cm-1": 51, "speed_km_per_s": 5.6, "lifetime_ps": 12, "percent_of_heat": 4.4}, {"branch": 2, "at": "q = (1/3, 1/7, 1/9)", "equivalent_wavevectors": 8, "frequency_cm-1": 45, "speed_km_per_s": 3.3, "lifetime_ps": 10, "percent_of_heat": 3.7}, {"branch": 2, "at": "q = (0, 1/7, 1/9)", "equivalent_wavevectors": 4, "frequency_cm-1": 37, "speed_km_per_s": 3.3, "lifetime_ps": 17, "percent_of_heat": 3.5}, {"branch": 1, "at": "q = (0, 1/7, 0)", "equivalent_wavevectors": 2, "frequency_cm-1": 26, "speed_km_per_s": 3.1, "lifetime_ps": 30, "percent_of_heat": 3.5}], "heat_capacity_weighted_anharmonic_linewidth_percent_of_frequency": 8.0, "cubic_forces_at_classical_thermal_displacements_percent_of_harmonic": 17, "four_phonon_percent_of_heat_carrying_phonons_scattering": 17, "tunnelling_percent_of_conductivity": 27}, "ground_state": {"method": "r²SCAN+U", "program": "dft", "energy_above_hull_meV_per_atom": 0, "magnetic_order": "antiferromagnetic"}, "notes_on_the_results": {"notes": ["The conductivity would be 21% higher without four-phonon scattering, and unchanged in the relaxation-time approximation.", "Our own correction for the longest sound waves, which phono3py's mesh samples poorly, gives 15% of the conductivity.", "The grains' walls are taken to scatter every phonon. The conductivity in grains includes 0.59 W/(m K) of tunnelling, which was calculated again with the walls' scattering added to the modes' widths. The values by axis within one grain include tunnelling.", "Tunnelling isn't calculated again for the mean values without four-phonon scattering and with one isotope of each element, but is held at 0.59 W/(m K).", "By the fitted force constants, the lowest optical mode at Γ is 109 cm⁻¹, moving the atoms mostly along c, with 96% of its kinetic energy on Sr; and the lowest mode of the waves that double the cell, at q = (0, 1/2, 1/2), is 35 cm⁻¹, with 52% of its kinetic energy on Fe (50% on Fe1) and 45% on Sr. Under 40 cm⁻¹ the fit can be off by tens of cm⁻¹, and can hide a weak instability. A mode can be low because its atoms are heavy, so these shares needn't show which atom is held most loosely.", "At 300 K its phonons are strongly damped. Heat then also shifts their frequencies, which is left out, and can change the value by a third or more.", "A separate calculation of its harmonic spectrum, by frozen waves, found no imaginary mode at its own wavevectors."]}, "run_times": {"this_property": ["Drawing of randomly displaced supercells: 2 s on 4 vCPUs (AMD EPYC).", "r²SCAN+U single point, 44 runs (spin-polarised): from 15 s (108 atoms, 2 k-points) to 2.9 min (180 atoms, 6 k-points) on 16 vCPUs, summing to 51 min.", "PBEsol+U single point (36 atoms, 18 k-points, spin-polarised): 62 s on 4 vCPUs (AMD EPYC).", "PBEsol+U single point (36 atoms, 80 k-points, spin-polarised): 56 s on 16 vCPUs (AMD EPYC).", "PBEsol+U relaxation (36 atoms, 18 k-points, spin-polarised, 6 steps): 27 s on 16 vCPUs (AMD EPYC).", "PBEsol+U single point with band energies, 3 runs (36 atoms, 80 k-points, spin-polarised): from 43 s (bands at 7 k-points) to 99 s (bands at 47 k-points) on 16 vCPUs (AMD EPYC), summing to 3.6 min.", "PBEsol+U DFPT permittivity and Born charges with their ground state (36 atoms, 32 k-points, 256-point k-mesh for the field's response in a reduced basis, spin-polarised): 15 min on 16 vCPUs (AMD EPYC).", "phono3py and FourPhonon, phonon Boltzmann transport with three-phonon scattering and randomly sampled four-phonon processes, after a fit of force constants to given forces (18 atoms, 378 three-phonon q-points): 3.8 min on 16 vCPUs (AMD EPYC).", "Together these used 20 vCPU-hours."]}}